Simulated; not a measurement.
{"formula": "PbSn(PO4)2", "space_group": "P2_1/c", "property": "orbital make-up of the electronic states", "method": {"name": "r²SCAN, with Löwdin's projections of the states", "program": "our DFT code", "known_error": "In our tests on 61 crystals, our DFT code and VASP agreed within 0.05 eV on a centre and 1 point on a share nine times in ten, but another choice of orbitals often changes a share by 10 to 60% of itself, and typically moves a centre by 0.1 eV, or by 0.3 for an early metal's d and 0.7 for a metal's p."}, "notes": ["Our DFT code projects the states on free atoms' orbitals, made orthogonal by Löwdin's method, and our own script averages over energy, so counts and shares are approximate.", "A shell's centre is the mean energy of the middle 80% of its filled states, over all its element's atoms, and its marks are the means around their 10% and 90% points. Its count includes its share of the bonds, so a formally empty shell has one too.", "What a shell has below the lowest energy that is counted, as in the 2s bands of N, O and F, is left out, so its count can be short.", "Energies are from the valence-band top, and states are counted down to −12 eV, or −17 for Pb 6s and Sn 5s. A shell may have gaps between its marks, so its centre is a mean and needn't be a level. Weight in a distant band can pull a mark far out, and the centre too.", "The shares of the highest filled and the lowest empty state are means over any states that are degenerate with them. Those within 0.3 eV can differ, since a flatter band nearby can outweigh that state.", "The rest of the states lies in shells that aren't named, such as most elements' outer s, or in no orbital, as between the atoms.", "These states are calculated without spin–orbit coupling, which would split Pb 6p and Sn 5p.", "The remaining notes are on the crystal's structure and ground state.", "The gap in r²SCAN is typically 20 to 30% too narrow, by our tests.", "With spin–orbit coupling a gap in r²SCAN is usually too narrow, so it needn't be nearer the real one than the gap without."], "caution": "The crystal's structure or ground state is in some doubt; see the notes after the results.", "structure": {"cell": {"a": 4.856, "b": 14.801, "c": 9.897, "beta": 116.52}, "sites": [["Pb", "4e", 0.1218, 0.0988, 0.4081], ["Sn", "4e", 0.1857, 0.1418, 0.9506], ["P", "4e", 0.1744, 0.7367, 0.8894], ["P", "4e", 0.4485, 0.5239, 0.7038], ["O", "4e", 0.021, 0.6787, 0.4173], ["O", "4e", 0.0681, 0.7336, 0.716], ["O", "4e", 0.1044, 0.5388, 0.662], ["O", "4e", 0.1081, 0.6502, 0.949], ["O", "4e", 0.3695, 0.0046, 0.627], ["O", "4e", 0.4316, 0.1091, 0.8387], ["O", "4e", 0.4698, 0.2486, 0.5365], ["O", "4e", 0.4798, 0.0617, 0.1227]], "relaxed_in": "r²SCAN", "starting_structure": "a calculated one from the Materials Project"}, "values": {"filled_shells": {"Pb 6s": {"electrons_per_atom": 1.9, "centre_eV": -4.59, "lower_mark_eV": -7.5, "upper_mark_eV": -0.5}, "Pb 6p": {"electrons_per_atom": 0.8, "centre_eV": -3.07, "lower_mark_eV": -5.9, "upper_mark_eV": -0.6}, "Sn 5s": {"electrons_per_atom": 0.6, "centre_eV": -8.1, "lower_mark_eV": -9.6, "upper_mark_eV": -3.6}, "Sn 5p": {"electrons_per_atom": 0.9, "centre_eV": -5.62, "lower_mark_eV": -8.1, "upper_mark_eV": -2.5}, "P 3p": {"electrons_per_atom": 1.1, "centre_eV": -4.98, "lower_mark_eV": -6.9, "upper_mark_eV": -2.6}, "O 2p": {"electrons_per_atom": 5.0, "centre_eV": -2.71, "lower_mark_eV": -6.7, "upper_mark_eV": -0.5}}, "shares_within_0.3_eV_of_the_valence_band_top_percent": {"O 2p": 88, "Pb 6s": 8, "Pb 6p": 2, "the rest": 2}, "shares_within_0.3_eV_of_the_conduction_band_bottom_percent": {"Sn 5s": 32, "Pb 6p": 26, "O 2p": 15, "P 3p": 3, "Sn 5p": 2, "Pb 6s": 1, "the rest": 22}, "shares_of_the_highest_filled_state_percent": {"O 2p": 85, "Pb 6s": 10, "Pb 6p": 3, "the rest": 2}, "shares_of_the_lowest_empty_state_percent": {"Pb 6p": 34, "Sn 5s": 28, "O 2p": 13, "P 3p": 2, "Sn 5p": 1, "the rest": 22}}, "ground_state": {"method": "r²SCAN", "program": "our DFT code", "energy_above_hull_meV_per_atom": 0, "magnetic_order": "none"}, "notes_on_the_results": {"notes": ["The remaining notes are on the crystal's structure and ground state.", "The ground state's band edges weren't searched for again with spin–orbit coupling, so its gap with that may be too wide."]}, "run_times": {"this_property": ["Our DFT code, r²SCAN single point with density of states (48 atoms, 45 k-points, 336-point k-mesh for the density of states): 3.4 min on 16 vCPUs (AMD EPYC)."]}}